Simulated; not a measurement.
{"formula": "CuHTe", "space_group": "P-1", "property": "relaxed structure and formation energy", "method": {"name": "r²SCAN+rVV10", "program": "dft", "known_error": "On layered crystals in our tests, it missed measured formation enthalpies by 0.08 eV per atom and volumes by 1.9% on average. Its competing phases and elements may have used any of our builds. Put on one zero, their energies agreed within 0.13 meV per atom in nine of ten, but about one magnetic run in fifty ended in another state."}, "notes": ["The values with spin–orbit coupling rest on a further run, with no atom moved. All the others leave it out.", "The hull is built from a list of measured and predicted phases of these elements, in the same method. Most of those were relaxed by a learned potential and then loosely by DFT, which in a few left the potential's cell as it was.", "In our tests the cohesive energies of 22 transition metals missed by 0.4 eV per atom on average, and a compound carries its elements' errors in proportion.", "The states at the Fermi level are averaged over about 0.1 eV.", "The formation energy leaves out zero-point energy, which matters with so much hydrogen.", "The formation energy is relative to fcc Cu, H₂ molecules and trigonal Te.", "Our list of phases has no other structure of this formula, so none was compared."], "structure": {"cell": {"a": 3.202, "b": 3.99, "c": 9.199, "alpha": 102.53, "beta": 99.82, "gamma": 90.04}, "sites": [["Cu", "2i", 0.2358, 0.235, 0.4705], ["H", "2i", 0.434, 0.9896, 0.0286], ["Te", "2i", 0.1434, 0.6415, 0.2839]], "relaxed_in": "r²SCAN+rVV10", "before_relaxation": {"source": "a calculated one from the Open Quantum Materials Database", "space_group": "P-1", "cell": {"a": 3.19, "b": 4.009, "c": 10.232, "alpha": 100.81, "beta": 97.18, "gamma": 90.02}, "sites": [["Cu", "2i", 0.2397, 0.237, 0.4732], ["H", "2i", 0.4509, 0.9903, 0.0307], ["Te", "2i", 0.1714, 0.656, 0.304]]}}, "values": {"formation_energy_eV_per_atom": -0.03, "energy_above_hull_meV_per_atom": 18, "cohesive_energy_eV_per_atom": 3.02, "band_gap_eV": 0.0, "states_at_fermi_level_per_eV_per_atom": 0.22, "unenhanced_sommerfeld_coefficient_mJ_per_K2_per_mol_of_atoms": 0.52, "density_g_per_cm3": 5.65, "volume_Å3_per_atom": 18.83, "magnetic_order": "none", "formation_energy_with_spin_orbit_eV_per_atom": -0.027, "band_gap_with_spin_orbit_eV": 0.0, "states_at_fermi_level_with_spin_orbit_per_eV_per_atom": 0.22, "dimensions_of_bonding": 2, "is_polar": false, "nearest_neighbours_Å": {"H–H": 0.75, "Cu–Te": 2.59}, "neighbours": {"Cu": "4 Te (2 at 2.59 and 2 at 2.70 Å) and 6 Cu (4 at 2.61 and 2 at 3.20 Å)", "H": "1 H at 0.75 Å", "Te": "4 Cu (2 at 2.59 and 2 at 2.70 Å) and 2 Te at 3.20 Å"}, "lowest_mixture_of_other_formulas": [{"formula": "CuTe", "space_group": "Pmmn", "share_of_atoms": 0.667, "formation_energy_eV_per_atom": -0.069, "structure_is_from": "the Materials Project"}, {"formula": "H2", "space_group": "I4/mmm", "share_of_atoms": 0.333, "formation_energy_eV_per_atom": -0.004, "structure_is_from": "the Materials Project"}], "energy_above_that_mixture_meV_per_atom": 18}, "notes_on_the_results": {"notes": ["DFT reaches this structure both by itself and after a learned potential has taken the relaxation's first steps. No distortion of lower symmetry was looked for, except any that an order of spins or orbitals brings, so the crystal may be unstable against one.", "Through its 4 Te, Cu shares edges with 4 Cu, and corners with 4 Cu (Cu–Te–Cu 73 to 101°).", "The strongest bonds, judged by their lengths, form layers and separate H₂ groups, and the shortest contact between those is H–H at 2.74 Å. That joins two of one kind of part, and not parts of different kinds.", "No lower state came from starting with parallel spins."]}, "run_times": {"relaxation_and_ground_state": ["The learned potential PET-MAD, first guess at the structure, which DFT may not use (6 atoms): 16 s on 4 vCPUs (Intel Xeon).", "r²SCAN+rVV10 single point, 2 runs (6 atoms, 72 k-points, spin-polarised): 11 to 13 s each on 4 vCPUs (AMD EPYC).", "r²SCAN+rVV10 single point, 3 runs (6 atoms, 324 k-points, light settings): from 5 s to 9 s (spin-polarised) on 16 vCPUs (AMD EPYC), summing to 21 s.", "r²SCAN+rVV10 relaxation, 4 runs (6 atoms): from 9 s (140 k-points, 7 steps) to 34 s (360 k-points, 15 steps) on 16 vCPUs, summing to 86 s.", "r²SCAN+rVV10 single point with band energies (6 atoms, 432 k-points, bands at 952 k-points): 7 s on 16 vCPUs (AMD EPYC).", "r²SCAN+rVV10 single point with density of states (6 atoms, 192 k-points, 1,536-point k-mesh for the density of states): 8 s on 16 vCPUs (AMD EPYC).", "r²SCAN+rVV10+SOC single point with density of states (6 atoms, 192 k-points, 1,536-point k-mesh for the density of states): 34 s on 16 vCPUs (AMD EPYC).", "Together these used 44 vCPU-minutes."]}}